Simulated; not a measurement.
{"formula": "K2UCl6", "space_group": "P-1", "property": "magnetic ground state among collinear orders", "method": {"name": "r²SCAN+U (U = 1 eV on uranium)", "program": "dft", "known_error": "On oxides and halides of Ce and uranium we have tested it on only two measured magnets, which are too few to give its error."}, "notes": ["The moments are spins alone, and a site's is that within a sphere whose radius is about 0.4 of its atom's shortest bond.", "The values with spin–orbit coupling rest on a further run, with no atom moved and the spins started along c. All the others leave it out. A small change in an actinide's spin doesn't show that the coupling matters little.", "The moments on uranium are the spins alone, without the orbital moment, which opposes the spin and is usually as large or larger. The real moments on uranium, and their order, may be quite different, or they may vanish.", "In our tests on UO₂, CeO₂ and CeF₃, the gap in r²SCAN+U was about 1 to 3 eV too narrow (against the measured gaps in Chen and Kaltsoyannis, J. Phys. Chem. C 126, 11426, 2022; Lukens et al., Chemical Science, 2023; and Itoh et al., Journal of Luminescence, 2009).", "With spin–orbit coupling a gap in r²SCAN+U is usually too narrow, so it needn't be nearer the real one than the gap without."], "caution": "Some of these results are doubtful; see the notes after them.", "structure": {"cell": {"a": 6.381, "b": 7.552, "c": 7.636, "alpha": 60.4, "beta": 65.81, "gamma": 80.97}, "sites": [["K", "2i", 0.1574, 0.6738, 0.6144], ["U", "1a", 0, 0, 0], ["Cl", "2i", 0.2235, 0.0738, 0.1815], ["Cl", "2i", 0.2289, 0.6789, 0.0012], ["Cl", "2i", 0.2805, 0.2538, 0.5935]], "relaxed_in": "r²SCAN+U (U = 1 eV on uranium)", "starting_structure": "a calculated one, made by putting other elements into a structure from the Materials Project or the Crystallography Open Database and relaxing it with the learned potential PET-OMat"}, "values": {"magnetic_order": "ferromagnetic", "kind_of_order_is_decided_in_this_method": false, "net_moment_μB_per_formula_unit": 2.0, "magnetisation_T": 0.08, "site_moments_μB": {"U": 1.88}, "with_spin_orbit": {"sizes_of_spin_moments_μB": {"U": 1.77}, "net_spin_moment_μB_per_formula_unit": 1.9}, "without_it_on_the_same_k_points": {"sizes_of_spin_moments_μB": {"U": 1.88}, "net_spin_moment_μB_per_formula_unit": 2.0}}, "ground_state": {"method": "r²SCAN+U", "program": "dft", "energy_above_hull_meV_per_atom": 9}, "notes_on_the_results": {"notes": ["The lowest orders that were compared lie within 1 meV per magnetic atom of each other, so in this method the crystal would order only below about 10 K, if at all, unless other pairs of spins couple more strongly.", "The crystal's relaxation moved far from the starting structure.", "The crystal's relaxation began in space group C2/m with 9 atoms in the primitive cell, and didn't keep that symmetry.", "The crystal lies 9 meV per atom above another structure of this formula, one from Alexandria in space group P2_1/c.", "The magnetic order is undecided, since the lowest states are too close to rank with confidence. One of them has opposed spins and no net moment, and the values are for another.", "This is the lowest state found from 13 collinear starts. With the full k-points, and relaxed only where that promised a gain, the best other state, in which the share of U–U pairs that are opposed is none at 6.38 Å, all at 7.55 Å and none at 7.64 Å, lies within 0.1 meV per U of it.", "The electrons with a U may settle in several states, and this is the lowest that a search found in this cell. The orbitals with a U have less symmetry than the starting structure, and the atoms were free to follow. An order of f orbitals can distort a crystal far more here than it really does."]}}